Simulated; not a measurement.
{"formula": "Y2NiF8", "space_group": "C2/m", "property": "altermagnetism and spin splitting", "method": {"name": "r²SCAN+U (U = 2.4 eV on Ni)", "program": "dft", "known_error": "Its classing of a given order agreed with a second analysis for all 137 antiferromagnets in our tests, so it is as sure as the calculated order and structure."}, "notes": ["These values belong to the calculated collinear order, which may well not be the real one, and another order would have others.", "The remaining notes are on the crystal's structure and ground state.", "In our tests on five chlorides and bromides, the gap in r²SCAN with a U was up to 1.5 eV too narrow. We have tested no fluoride, whose gap may be several eV too narrow.", "r²SCAN+U can choose the wrong magnetic order, or give one to a crystal that really has none."], "caution": "The crystal's structure or ground state is in some doubt; see the notes after the results.", "values": {"is_altermagnet": false, "largest_spin_moment_within_a_sphere_μB": 1.74}, "structure": {"cell": {"a": 9.441, "b": 7.047, "c": 4.543, "beta": 108.94}, "sites": [["Y", "4i", 0.3243, 0, 0.6192], ["Ni", "2a", 0, 0, 0], ["F", "4i", 0.1325, 0, 0.7566], ["F", "4i", 0.4197, 0, 0.2002], ["F", "8j", 0.1462, 0.1923, 0.2644]], "relaxed_in": "r²SCAN+U (U = 2.4 eV on Ni)", "starting_structure": "a calculated one from the Alexandria database"}, "ground_state": {"method": "r²SCAN+U", "program": "dft", "energy_above_hull_meV_per_atom": 49, "magnetic_order": "antiferromagnetic", "kind_of_order_is_decided_in_this_method": false}, "notes_on_the_results": {"notes": ["In the calculated order, spins are parallel out to 4.54 Å, and opposed in all of the Ni–Ni pairs at 5.89 Å and in all at 6.44 Å. The real crystal's pattern can be another.", "It isn't an altermagnet, since a translation takes one spin's atoms to the other's, which makes the two spins' bands the same at every k-point. None of the orders that were searched is one.", "The remaining notes are on the crystal's structure and ground state.", "The magnetic order is undecided, since the lowest states are too close to rank with confidence.", "The gap depends on the order: in r²SCAN+U and on the same k-points, another state, with a net moment of 2.0 μB per formula unit, has a gap that is 0.06 eV narrower."]}}